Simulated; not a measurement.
{"formula": "NaBeSb", "space_group": "P6_3/mmc", "property": "electric field gradients and quadrupole couplings", "method": {"name": "r²SCAN", "program": "our DFT code", "known_error": "In our tests on 74 crystals, 83 quadrupole couplings of various elements lay typically 10% from the measured ones, and within 25% four times in five, though small ones can be far off."}, "notes": ["The gradients are for atoms at rest. Vzz is the tensor's principal value of largest size. A coupling is the size of eQVzz/h, for the isotope's tabulated quadrupole moment Q (Stone, IAEA, INDC(NDS)-0833, 2021).", "Spin–orbit coupling is left out, which can move the gradients at and beside Sb. In our tests it moved some heavy elements' by next to nothing, and Bi's in Bi₂Se₃ by over half.", "The remaining notes are on the crystal's structure and ground state.", "The gap in r²SCAN is typically 20 to 30% too narrow, by our tests.", "With spin–orbit coupling a gap in r²SCAN is usually too narrow, so it needn't be nearer the real one than the gap without."], "caution": "The crystal's structure or ground state is in some doubt; see the notes after the results.", "values": {"sites": {"Na": {"Vzz_1e21_V_per_m2": -0.171, "asymmetry": 0.0, "isotope": "23Na", "quadrupole_coupling_size_MHz": 0.43, "highest_NQR_line_MHz": 0.215}, "Be": {"Vzz_1e21_V_per_m2": 0.87, "asymmetry": 0.0, "isotope": "9Be", "quadrupole_coupling_size_MHz": 1.11, "highest_NQR_line_MHz": 0.554}, "Sb": {"Vzz_1e21_V_per_m2": 5.28, "asymmetry": 0.0, "Vzz_axis": "along c", "isotope": "121Sb", "quadrupole_coupling_size_MHz": 69.3, "highest_NQR_line_MHz": 20.8}}}, "structure": {"cell": {"a": 4.153, "c": 9.283}, "sites": [["Na", "2a", 0, 0, 0], ["Be", "2c", "1/3", "2/3", 0.25], ["Sb", "2d", "1/3", "2/3", 0.75]], "relaxed_in": "r²SCAN", "starting_structure": "a measured one from the Crystallography Open Database"}, "ground_state": {"method": "r²SCAN", "program": "our DFT code", "energy_above_hull_meV_per_atom": 3, "magnetic_order": "none"}, "notes_on_the_results": {"notes": ["By Löwdin's projections, Sb's p orbital along the axis of Vzz holds 1.43 electrons, and the two across it 1.20 each on average. These counts move charge from anions to cations, so they compare only between sites with like neighbours, and to about 0.03 electron. In our tests such counts followed large changes of a gradient, but not always those of about 10%.", "The remaining notes are on the crystal's structure and ground state.", "Only estimates put some other structures of this formula higher, so one may still be lower. They rest partly on a stored DFT result in VASP's r²SCAN+D3, shifted by a fit to the scale of our DFT code's r²SCAN, and partly on a structure that a learned potential relaxed, and DFT didn't."]}, "run_times": {"this_property": ["Our DFT code, r²SCAN single point with electric field gradients (6 atoms, 324 k-points): 4 s on 4 vCPUs (AMD EPYC).", "Our DFT code, r²SCAN single point (6 atoms, 324 k-points): 6 s on 4 vCPUs (AMD EPYC).", "Together these used 40 vCPU-seconds."]}}